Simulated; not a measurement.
{"formula": "ScHfRh2", "space_group": "Fm-3m", "property": "Bader charges", "method": {"name": "r²SCAN, with Bader's analysis of the density", "program": "our DFT code", "known_error": "In our tests on over 100 crystals, our DFT code's and VASP's mean charges of an element differed by 0.01 e in the median, and by about 0.3 e at most, in perchlorates, where our DFT code's match a calculation with all the electrons."}, "notes": ["A Bader charge is not an oxidation state: in a salt it's usually smaller, and in an alloy it also counts how the atoms share the space.", "Our own script averages the atoms' charges, and gives any maximum of the density on a bond between two like atoms of a non-metal or metalloid to those atoms.", "Electrons between the atoms, as in an electride, count as an atom's unless the density has a maximum there.", "The values leave out spin–orbit coupling."], "values": {"mean_charges_e": {"Sc": 1.59, "Hf": 1.61, "Rh": -1.6}, "mean_basin_volumes_Å3": {"Sc": 10.0, "Hf": 13.5, "Rh": 22.1}}, "structure": {"cell": {"a": 6.468}, "sites": [["Sc", "4a", 0, 0, 0], ["Hf", "4b", 0.5, 0.5, 0.5], ["Rh", "8c", 0.25, 0.25, 0.25]], "relaxed_in": "r²SCAN", "starting_structure": "a calculated one from the Materials Project"}, "ground_state": {"method": "r²SCAN", "program": "our DFT code", "energy_above_hull_meV_per_atom": 22, "magnetic_order": "none"}, "run_times": {"this_property": ["Our DFT code, r²SCAN single point with Bader charges (4 atoms, 15×15×15 k-mesh): 12 s on 4 vCPUs (AMD EPYC)."]}}